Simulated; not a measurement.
{"formula": "ScInIrO6", "space_group": "P-31c", "property": "electric field gradients and quadrupole couplings", "method": {"name": "r²SCAN", "program": "dft", "known_error": "These runs use the DFT code's usual PAW data, as the ground state did."}, "notes": ["The gradients are for atoms at rest. Vzz is the tensor's principal value of largest size. A coupling is the size of eQVzz/h, for the isotope's tabulated quadrupole moment Q (Stone, IAEA, INDC(NDS)-0833, 2021).", "Spin–orbit coupling is left out, which can move the gradients at and beside In and Ir. In our tests it moved some heavy elements' by next to nothing, and Bi's in Bi₂Se₃ by over half.", "The gradients are those of the magnetic state, whose order, uneven filling of the orbitals or slight distortion can give a site a gradient or an asymmetry that the structure's symmetry forbids. Where it makes a site's atoms differ, the largest is given. An NQR line leaves out the hyperfine field of that order, which would split it.", "The gradient at Ir depends on how its open d shell is filled, which spin–orbit coupling, left out here, can change. In our tests on four salts of Fe with nearly degenerate d orbitals, the splittings were mostly 1.6 to 3 times too large.", "The remaining notes are on the crystal's structure and ground state.", "The magnetic orders were compared without spin–orbit coupling, which is strong on Ir, and can change which is lowest.", "r²SCAN can choose the wrong magnetic order, or give one to a crystal that really has none."], "caution": "The crystal's structure or ground state is in some doubt; see the notes after the results.", "structure": {"cell": {"a": 5.212, "c": 9.074}, "sites": [["Sc", "2c", "1/3", "2/3", 0.25], ["In", "2b", 0, 0, 0], ["Ir", "2d", "2/3", "1/3", 0.25], ["O", "12i", 0.0226, 0.3613, 0.6321]], "relaxed_in": "r²SCAN", "starting_structure": "a calculated one from the Alexandria database"}, "values": {"sites": {"Sc": {"Vzz_1e21_V_per_m2": 1.82, "asymmetry": 0.03, "isotope": "45Sc", "quadrupole_coupling_size_MHz": 9.71, "highest_NQR_line_MHz": 2.08}, "In": {"Vzz_1e21_V_per_m2": 0.58, "asymmetry": 0.48, "isotope": "115In", "quadrupole_coupling_size_MHz": 10.8, "highest_NQR_line_MHz": 1.76}, "Ir": {"Vzz_1e21_V_per_m2": 1.16, "asymmetry": 0.16, "Vzz_axis": "along c", "isotope": "191Ir", "quadrupole_coupling_size_MHz": 22.9, "highest_NQR_line_MHz": 11.5}, "O": {"Vzz_1e21_V_per_m2": 8.55, "asymmetry": 0.3, "isotope": "17O", "quadrupole_coupling_size_MHz": 5.29, "highest_NQR_line_MHz": 1.56}}}, "ground_state": {"method": "r²SCAN", "program": "dft", "energy_above_hull_meV_per_atom": 67, "magnetic_order": "antiferromagnetic", "kind_of_order_is_decided_in_this_method": null}, "notes_on_the_results": {"notes": ["By Löwdin's projections in the DFT code, Ir's d orbitals hold 6.56 electrons, and dxy + dx²−y² − (dxz + dyz)/2 − dz² is −0.03, with z along the axis of Vzz. These counts move charge from anions to cations, so they compare only between sites with like neighbours, and to about 0.03 electron. A positive imbalance makes Vzz more positive, but uneven p orbitals, which aren't counted, often outweigh it.", "The gradient at Ir is less sure than the known error says.", "The remaining notes are on the crystal's structure and ground state.", "The magnetic order is undecided, since the states that were compared may fill their orbitals differently.", "Without a U, the gap in r²SCAN of a compound with moments on an open d shell can be several times too narrow.", "We don't give a verdict on whether the magnetic order is decided, which is in doubt."]}, "run_times": {"this_property": ["r²SCAN single point with electric field gradients (36 atoms, 90 k-points, spin-polarised): 27 s on 16 vCPUs (Intel Xeon).", "r²SCAN single point (36 atoms, 90 k-points, spin-polarised): 48 s on 16 vCPUs (AMD EPYC).", "Together these used 20 vCPU-minutes."]}}